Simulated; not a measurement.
{"material": "I4/mcm Mo₅Si₃(100) on P-6m2 TaN(11-20)", "family": "joints between two conductors", "design": {"substrate": "TaN P-6m2", "film": "Mo5Si3", "fit": 1}, "method": "One abrupt interface between two stoichiometric slabs in vacuum, at 0 K, with the film strained to the substrate. Indices are on the axes of each space group's standard setting. Each crystal was relaxed beforehand in r²SCAN+rVV10 in VASP. The learned potential PET-MAD ranked its faces and endings, and with D3 chose the arrangement, and but for magnetic metals and some other magnets set the film's thinning and inner displacements and each slab's far face, which DFT holds as they are. r²SCAN+rVV10 in our DFT code (PAW, 480 eV, dipole correction) relaxed up to 6 Å on each side of the interface, and the same atoms of each slab alone, for up to three pairs of endings. The values are those of the pair with the highest work of separation less the cost of its two cuts, which is the potential's less what the bare slabs gain in DFT.", "check_against_measurements": {"summary": "The works were compared with published values for 30 pairs. The 6 pairs of solid elements, whose values rest on estimated surface energies, were 0.27 J/m² off (root mean square), but the 24 of a metal on a carbide, nitride or boride, mostly measured as liquid drops and then raised by 28% (the median by which the solid metals' calculated surface energies exceed their liquids' measured surface tensions), were 1.3 J/m² too high on average, and their differences hardly beat predicting none (1.15 against 1.26 J/m²). The work functions of 41 faces, nearly all of elements, were 0.31 eV off, and 0.11 eV too low on average. Works between other compounds, and the distance, are unchecked. About a fifth of the library was added after this comparison: most of its magnets, ordered alloys and semimetals, every crystal of over 24 atoms, and those with Pr, Nd or a noble gas.", "properties": {"work of separation": {"bar": "missed, with an error in a change of 1.18 J/m², against a bar of 0.45 and 1.44 for predicting no change", "least_change_taken_as_resolved": "1.45 J/m²"}, "contact potential": {"bar": "missed, with an error in a change of 0.41 eV, against a bar of 0.30 and 0.82 for predicting no change", "least_change_taken_as_resolved": "0.45 eV"}}}, "warnings": ["Nothing tests how far the two crystals would react in time, or whether this interface could be grown. Other faces, endings or oxygen contents can give very different values."], "caution": "Some of these results are doubtful; see the notes after them.", "substrate": {"formula": "TaN", "space_group": "P-6m2", "lattice_lengths_A": [2.931, 2.931, 2.881], "face": "(11-20)", "cells_in_the_ending": 1, "outer_planes_before_relaxing": "TaN, TaN at 1.5 Å, TaN at 2.9 Å", "on_the_relaxed_bare_face": "each element's outermost atom lies at a depth of 0.0 Å for Ta and 0.1 Å for N", "bare_work_function_eV": 4.7}, "film": {"formula": "Mo5Si3", "space_group": "I4/mcm", "lattice_lengths_A": [9.634, 9.634, 4.892], "face": "(100)", "cells_in_the_ending": 1, "outer_planes_before_relaxing": "Mo₂, Mo₂Si₂ at 0.7 Å, Mo₂ at 1.5 Å, Si₂ at 2.4 Å", "on_the_relaxed_bare_face": "each element's outermost atom lies at a depth of 0.0 Å for Mo and 0.1 Å for Si", "note": "The lattice lengths are the unstrained crystal's, and the bare levels the strained film's.", "bare_work_function_eV": 4.36}, "fit": "2 cells of Mo₅Si₃(100) on 7 of TaN(11-20), with [001] along [1-100], in 102.4 Å² and 208 atoms; the film is strained by +4.7% and +3.8% in the plane and −2.4% along its normal", "values": {"work_of_separation_J_per_m2": 4.09, "shortest_distance_across_A": 2.07, "contact_potential_eV": -0.34}, "standard_errors": {}, "definitions": {"work_of_separation_J_per_m2": "The energy to part the interface into two relaxed slabs, with the film still strained.", "shortest_distance_across_A": "The shortest distance between an atom of the substrate and one of the film.", "contact_potential_eV": "The film's work function less the substrate's, on the bare faces that join."}, "search": ["the learned potential PET-MAD, with D3's dispersion, relaxed 30 placings of 3 pairs of endings, and has a work of separation of 4.36 J/m² for this one", "TaN ends, before relaxing and in one cell of its face, in TaN, TaN at 1.5 Å, TaN at 2.9 Å", "Mo₅Si₃ ends, before relaxing and in one cell of its face, in Mo₂, Mo₂Si₂ at 0.7 Å, Mo₂ at 1.5 Å, Si₂ at 2.4 Å"], "other_endings": ["in the same DFT with Mo₅Si₃ ending in Si₂, Mo₂ at 0.5 Å, Mo₂ at 1.0 Å, Si₂ at 1.6 Å, which ranks 0.16 J/m² behind: contact potential −0.13 eV and work of separation 3.89 J/m², with a bare work function of 4.57 eV for Mo₅Si₃ and Si–N nearest across (its joined cell's furthest atom, of Si, moved 1.79 Å; less sure, for a rearranged joined cell)", "in the same DFT with Mo₅Si₃ ending in Mo₂, Si₂ at 1.0 Å, Mo₂ at 1.9 Å, Mo₂Si₂ at 2.7 Å, which ranks 1.24 J/m² behind: contact potential −0.61 eV and work of separation 2.60 J/m², with a bare work function of 4.10 eV for Mo₅Si₃ and Mo–N nearest across (its joined cell's furthest atom, of Mo, moved 0.60 Å)"], "bonding": "shortest distance across 2.07 Å (Mo–N, the film's atom first); contacts within 1.17 times their covalent radii and 0.7 Å of both atoms' shortest: Mo–N 6.8 per nm² at 2.07–2.38 Å, Mo–Ta 12.7 per nm² at 2.50–3.33 Å, Si–Ta 4.9 per nm² at 2.55–3.10 Å", "structure": {"cell_A": [[0.0, 5.076, 0.0], [-20.165, 0.0, 0.0], [0.0, 0.0, 38.4]], "symbols": "Ta N Ta N Ta N Ta N Ta N Ta N Ta N Ta N Ta N Ta N Ta N Ta N Ta N Ta N Ta N Ta N Ta N Ta N Ta N Ta N Ta N Ta N Ta N Ta N Ta N Ta N Ta N Ta N Ta N Ta N Ta N Ta N Ta N Ta N Ta N Ta N Ta N Ta N Ta N Ta N Ta N Ta N Ta N Ta N Ta N Ta N Ta N Ta N Ta N Ta N Ta N Ta N Ta N Ta N Ta N Ta N Si Si Mo Mo Mo Mo Si Si Mo Mo Mo Mo Si Si Mo Mo Si Si Mo Mo Mo Mo Si Si Mo Mo Mo Mo Si Si Mo Mo Si Si Mo Mo Mo Mo Si Si Mo Mo Mo Mo Si Si Mo Mo Si Si Mo Mo Mo Mo Si Si Mo Mo Mo Mo Si Si Mo Mo Si Si Mo Mo Mo Mo Si Si Mo Mo Mo Mo Si Si Mo Mo Si Si Mo Mo Mo Mo Si Si Mo Mo Mo Mo Si Si Mo Mo", "substrate_atoms": 112, "positions_from_the_learned_potential_A": [[-17.28, 2.41, 6.79], [-15.84, 0.94, 6.84], [-17.28, 0.01, 8.12], [-15.84, 3.38, 8.14], [-17.28, 2.54, 9.63], [-15.84, 0.84, 9.65], [-17.28, 0.0, 11.08], [-15.84, 3.39, 11.09], [-17.28, 2.53, 12.56], [-15.84, 0.85, 12.55], [-17.27, 5.06, 13.99], [-15.84, 3.37, 13.99], [-17.28, 2.53, 15.5], [-15.79, 0.84, 15.47], [-17.2, 5.0, 16.83], [-15.82, 3.43, 16.82], [-14.4, 2.41, 6.79], [-12.96, 0.94, 6.84], [-14.4, 0.01, 8.12], [-12.96, 3.38, 8.14], [-14.4, 2.54, 9.63], [-12.96, 0.84, 9.65], [-14.4, 0.0, 11.08], [-12.96, 3.39, 11.09], [-14.4, 2.54, 12.56], [-12.96, 0.85, 12.55], [-14.39, 5.06, 14.0], [-12.95, 3.38, 13.98], [-14.39, 2.51, 15.5], [-12.94, 0.81, 15.45], [-14.37, 4.98, 16.95], [-12.96, 3.4, 16.72], [-11.52, 2.41, 6.79], [-10.08, 0.94, 6.84], [-11.52, 0.01, 8.12], [-10.08, 3.38, 8.14], [-11.52, 2.54, 9.63], [-10.08, 0.84, 9.65], [-11.52, 0.0, 11.08], [-10.08, 3.39, 11.09], [-11.52, 2.54, 12.56], [-10.08, 0.86, 12.55], [-11.51, 0.0, 14.01], [-10.08, 3.41, 13.99], [-11.5, 2.53, 15.51], [-10.11, 0.88, 15.49], [-11.56, 4.99, 16.93], [-9.99, 3.53, 16.81], [-8.64, 2.41, 6.79], [-7.2, 0.94, 6.84], [-8.64, 0.01, 8.12], [-7.2, 3.38, 8.14], [-8.64, 2.54, 9.63], [-7.2, 0.84, 9.65], [-8.64, 0.0, 11.08], [-7.2, 3.39, 11.09], [-8.64, 2.55, 12.56], [-7.2, 0.86, 12.56], [-8.65, 0.03, 14.01], [-7.2, 3.41, 14.0], [-8.64, 2.62, 15.5], [-7.22, 0.9, 15.5], [-8.67, 0.12, 16.93], [-7.29, 3.53, 16.82], [-5.76, 2.41, 6.79], [-4.32, 0.94, 6.84], [-5.76, 0.01, 8.12], [-4.32, 3.38, 8.14], [-5.76, 2.54, 9.63], [-4.32, 0.84, 9.65], [-5.76, 0.0, 11.08], [-4.32, 3.39, 11.09], [-5.76, 2.54, 12.57], [-4.33, 0.85, 12.56], [-5.77, 0.01, 14.03], [-4.34, 3.37, 14.03], [-5.78, 2.54, 15.54], [-4.35, 0.81, 15.54], [-5.8, 5.02, 16.93], [-4.33, 3.33, 16.96], [-2.88, 2.41, 6.79], [-1.44, 0.94, 6.84], [-2.88, 0.01, 8.12], [-1.44, 3.38, 8.14], [-2.88, 2.54, 9.63], [-1.44, 0.84, 9.65], [-2.88, 0.0, 11.08], [-1.44, 3.39, 11.09], [-2.89, 2.53, 12.56], [-1.45, 0.84, 12.55], [-2.89, 5.05, 14.03], [-1.45, 3.36, 13.99], [-2.9, 2.5, 15.51], [-1.47, 0.8, 15.48], [-2.91, 4.96, 17.01], [-1.51, 3.36, 16.8], [-20.16, 2.41, 6.79], [-18.72, 0.94, 6.84], [-20.16, 0.01, 8.12], [-18.72, 3.38, 8.14], [-20.16, 2.54, 9.63], [-18.73, 0.84, 9.65], [-20.16, 0.0, 11.08], [-18.73, 3.39, 11.09], [-0.0, 2.53, 12.56], [-18.73, 0.85, 12.55], [-0.0, 5.06, 13.98], [-18.73, 3.37, 13.99], [-0.0, 2.51, 15.5], [-18.73, 0.83, 15.47], [-0.0, 4.95, 16.82], [-18.7, 3.46, 16.79], [-19.02, 1.91, 31.61], [-12.14, 4.49, 31.61], [-16.48, 1.9, 30.9], [-14.68, 4.43, 30.9], [-19.9, 4.47, 30.54], [-11.26, 1.93, 30.53], [-17.26, 4.44, 30.23], [-13.89, 1.9, 30.23], [-12.84, 4.45, 29.2], [-18.32, 1.92, 29.2], [-15.58, 3.18, 28.54], [-15.58, 0.65, 28.55], [-0.46, 3.2, 28.48], [-0.46, 0.66, 28.48], [-18.3, 4.46, 27.84], [-12.86, 1.92, 27.83], [-13.91, 4.46, 26.93], [-17.24, 1.91, 26.93], [-11.34, 4.46, 26.4], [-19.82, 1.92, 26.41], [-14.78, 1.92, 25.95], [-16.37, 4.46, 25.95], [-12.21, 1.96, 25.4], [-18.94, 4.41, 25.4], [-17.84, 1.92, 24.53], [-13.31, 4.46, 24.53], [-0.45, 0.65, 23.84], [-0.45, 3.19, 23.82], [-15.58, 0.65, 23.83], [-15.58, 3.19, 23.83], [-13.32, 1.95, 23.11], [-17.83, 4.47, 23.18], [-18.95, 1.92, 22.27], [-12.22, 4.52, 22.22], [-16.41, 1.95, 21.73], [-14.78, 4.49, 21.72], [-19.83, 4.51, 21.33], [-11.43, 1.95, 21.27], [-17.18, 4.39, 20.84], [-14.0, 2.12, 20.67], [-13.0, 4.7, 19.81], [-18.34, 1.87, 19.88], [-15.74, 3.27, 18.99], [-15.69, 0.75, 19.25], [-0.52, 3.23, 19.29], [-0.54, 0.77, 19.16], [-18.58, 4.4, 18.89], [-12.9, 2.2, 18.41], [-8.93, 1.91, 31.61], [-2.06, 4.49, 31.61], [-6.4, 1.9, 30.9], [-4.6, 4.43, 30.9], [-9.82, 4.47, 30.54], [-1.18, 1.93, 30.53], [-7.18, 4.44, 30.23], [-3.81, 1.9, 30.23], [-2.75, 4.45, 29.2], [-8.24, 1.92, 29.2], [-5.49, 3.18, 28.54], [-5.5, 0.65, 28.55], [-10.54, 3.2, 28.48], [-10.54, 0.66, 28.48], [-8.22, 4.46, 27.84], [-2.78, 1.92, 27.83], [-3.83, 4.46, 26.93], [-7.16, 1.91, 26.93], [-1.25, 4.46, 26.4], [-9.74, 1.92, 26.41], [-4.7, 1.92, 25.95], [-6.29, 4.46, 25.95], [-2.13, 1.96, 25.4], [-8.85, 4.41, 25.4], [-7.76, 1.92, 24.53], [-3.23, 4.46, 24.53], [-10.53, 0.65, 23.84], [-10.53, 3.19, 23.82], [-5.5, 0.65, 23.83], [-5.5, 3.19, 23.83], [-3.25, 1.9, 23.18], [-7.76, 4.43, 23.02], [-8.82, 1.88, 22.13], [-2.14, 4.47, 22.3], [-6.14, 1.84, 21.75], [-4.7, 4.38, 21.73], [-9.85, 4.59, 21.13], [-1.23, 1.94, 21.31], [-7.28, 3.69, 20.57], [-3.69, 2.08, 20.77], [-2.67, 4.62, 19.92], [-7.72, 0.91, 19.62], [-5.23, 3.06, 19.01], [-5.13, 0.44, 19.4], [-10.85, 3.4, 19.21], [-10.38, 1.0, 19.0], [-8.52, 2.91, 18.45], [-2.66, 2.31, 18.4]], "relaxed_positions_A": [[-17.28, 2.41, 6.79], [-15.84, 0.94, 6.84], [-17.28, 0.01, 8.12], [-15.84, 3.38, 8.14], [-17.28, 2.54, 9.63], [-15.84, 0.84, 9.65], [-17.28, 0.0, 11.08], [-15.84, 3.39, 11.09], [-17.28, 2.54, 12.56], [-15.84, 0.85, 12.55], [-17.27, 5.08, 14.0], [-15.83, 3.38, 14.02], [-17.27, 2.57, 15.52], [-15.77, 0.88, 15.47], [-17.19, 5.06, 16.83], [-15.8, 3.48, 16.82], [-14.4, 2.41, 6.79], [-12.96, 0.94, 6.84], [-14.4, 0.01, 8.12], [-12.96, 3.38, 8.14], [-14.4, 2.54, 9.63], [-12.96, 0.84, 9.65], [-14.4, 0.0, 11.08], [-12.96, 3.39, 11.09], [-14.4, 2.54, 12.56], [-12.96, 0.85, 12.55], [-14.38, 5.08, 14.01], [-12.95, 3.38, 14.01], [-14.37, 2.54, 15.52], [-12.93, 0.84, 15.45], [-14.36, 5.03, 16.95], [-12.94, 3.42, 16.77], [-11.52, 2.41, 6.79], [-10.08, 0.94, 6.84], [-11.52, 0.01, 8.12], [-10.08, 3.38, 8.14], [-11.52, 2.54, 9.63], [-10.08, 0.84, 9.65], [-11.52, 0.0, 11.08], [-10.08, 3.39, 11.09], [-11.52, 2.54, 12.56], [-10.08, 0.86, 12.55], [-11.51, 0.01, 14.02], [-10.08, 3.4, 14.02], [-11.51, 2.54, 15.52], [-10.1, 0.88, 15.51], [-11.53, 5.0, 16.96], [-9.97, 3.54, 16.84], [-8.64, 2.41, 6.79], [-7.2, 0.94, 6.84], [-8.64, 0.01, 8.12], [-7.2, 3.38, 8.14], [-8.64, 2.54, 9.63], [-7.2, 0.84, 9.65], [-8.64, 0.0, 11.08], [-7.2, 3.39, 11.09], [-8.64, 2.56, 12.56], [-7.2, 0.86, 12.55], [-8.65, 0.04, 14.01], [-7.21, 3.41, 14.01], [-8.65, 2.61, 15.5], [-7.22, 0.92, 15.49], [-8.65, 0.1, 16.94], [-7.28, 3.55, 16.79], [-5.76, 2.41, 6.79], [-4.32, 0.94, 6.84], [-5.76, 0.01, 8.12], [-4.32, 3.38, 8.14], [-5.76, 2.54, 9.63], [-4.32, 0.84, 9.65], [-5.76, 0.0, 11.08], [-4.32, 3.39, 11.09], [-5.76, 2.55, 12.57], [-4.33, 0.85, 12.56], [-5.77, 0.01, 14.03], [-4.34, 3.37, 14.04], [-5.79, 2.56, 15.54], [-4.35, 0.83, 15.53], [-5.8, 5.07, 16.96], [-4.44, 3.42, 16.85], [-2.88, 2.41, 6.79], [-1.44, 0.94, 6.84], [-2.88, 0.01, 8.12], [-1.44, 3.38, 8.14], [-2.88, 2.54, 9.63], [-1.44, 0.84, 9.65], [-2.88, 0.0, 11.08], [-1.44, 3.39, 11.09], [-2.89, 2.53, 12.57], [-1.44, 0.84, 12.56], [-2.89, 5.06, 14.03], [-1.45, 3.36, 14.03], [-2.91, 2.49, 15.53], [-1.46, 0.81, 15.47], [-2.95, 4.92, 17.0], [-1.5, 3.38, 16.82], [-20.16, 2.41, 6.79], [-18.72, 0.94, 6.84], [-20.16, 0.01, 8.12], [-18.72, 3.38, 8.14], [-20.16, 2.54, 9.63], [-18.73, 0.84, 9.65], [-20.16, 0.0, 11.08], [-18.73, 3.39, 11.09], [-0.0, 2.54, 12.57], [-18.72, 0.85, 12.55], [-0.01, 5.07, 14.01], [-18.72, 3.37, 14.02], [0.0, 2.52, 15.53], [-18.73, 0.87, 15.49], [-0.02, 4.98, 16.88], [-18.67, 3.53, 16.82], [-18.8, 1.86, 31.63], [-11.93, 4.44, 31.64], [-16.26, 1.85, 30.92], [-14.46, 4.38, 30.93], [-19.68, 4.42, 30.56], [-11.05, 1.89, 30.56], [-17.04, 4.39, 30.25], [-13.68, 1.85, 30.25], [-12.62, 4.4, 29.23], [-18.1, 1.87, 29.23], [-15.36, 3.13, 28.57], [-15.36, 0.6, 28.57], [-0.24, 3.15, 28.5], [-0.24, 0.61, 28.51], [-18.08, 4.41, 27.87], [-12.64, 1.87, 27.86], [-13.69, 4.41, 26.96], [-17.02, 1.86, 26.96], [-11.12, 4.41, 26.43], [-19.6, 1.87, 26.43], [-14.56, 1.87, 25.98], [-16.16, 4.41, 25.98], [-12.0, 1.91, 25.43], [-18.72, 4.36, 25.43], [-17.63, 1.87, 24.56], [-13.1, 4.41, 24.55], [-0.24, 0.6, 23.87], [-0.23, 3.14, 23.84], [-15.36, 0.6, 23.85], [-15.36, 3.14, 23.86], [-13.13, 1.89, 23.12], [-17.61, 4.41, 23.24], [-18.73, 1.86, 22.34], [-11.98, 4.48, 22.29], [-16.18, 1.89, 21.81], [-14.54, 4.42, 21.73], [-19.57, 4.42, 21.41], [-11.22, 1.9, 21.28], [-16.97, 4.28, 20.88], [-13.85, 2.04, 20.64], [-12.84, 4.66, 19.89], [-18.12, 1.78, 19.96], [-15.64, 3.11, 18.9], [-15.59, 0.66, 19.29], [-0.19, 3.12, 19.35], [-0.24, 0.71, 19.29], [-18.36, 4.37, 18.93], [-12.75, 2.13, 18.38], [-8.72, 1.86, 31.63], [-1.84, 4.44, 31.64], [-6.18, 1.85, 30.92], [-4.38, 4.38, 30.93], [-9.6, 4.42, 30.56], [-0.97, 1.89, 30.56], [-6.96, 4.39, 30.25], [-3.6, 1.85, 30.25], [-2.54, 4.4, 29.23], [-8.02, 1.87, 29.23], [-5.28, 3.13, 28.57], [-5.28, 0.6, 28.57], [-10.32, 3.15, 28.5], [-10.33, 0.61, 28.51], [-8.0, 4.41, 27.87], [-2.56, 1.87, 27.86], [-3.61, 4.41, 26.96], [-6.94, 1.86, 26.96], [-1.04, 4.41, 26.43], [-9.52, 1.87, 26.43], [-4.48, 1.87, 25.98], [-6.07, 4.41, 25.98], [-1.92, 1.91, 25.43], [-8.64, 4.36, 25.43], [-7.54, 1.87, 24.56], [-3.01, 4.41, 24.55], [-10.32, 0.6, 23.87], [-10.31, 3.14, 23.84], [-5.28, 0.6, 23.85], [-5.28, 3.14, 23.86], [-3.04, 1.87, 23.22], [-7.53, 4.39, 22.98], [-8.61, 1.84, 22.14], [-1.93, 4.45, 22.33], [-5.9, 1.82, 21.77], [-4.5, 4.33, 21.75], [-9.68, 4.52, 21.12], [-1.0, 1.88, 21.37], [-6.99, 3.67, 20.51], [-3.45, 2.09, 20.73], [-2.39, 4.48, 19.94], [-7.5, 0.96, 19.64], [-4.97, 3.03, 18.9], [-4.83, 0.45, 19.39], [-10.7, 3.35, 19.2], [-10.23, 0.96, 19.01], [-8.36, 2.92, 18.49], [-2.2, 2.13, 18.43]], "largest_force_eV_per_A": 0.027}, "notes_on_the_results": {"warnings": ["The joined cell has rearranged, moving an atom of Mo in Mo₅Si₃ by 1.5 Å, and another search could end elsewhere."]}, "run_times": ["structure search with the learned potential PET-MAD and D3 (208 atoms): 287 s on 16 vCPUs (Intel Xeon).", "r²SCAN+rVV10 relaxation of a slab in our DFT code, 7 runs (96 to 208 atoms): 265 to 2,742 s each on 16 vCPUs (Intel Xeon).", "r²SCAN+rVV10 single point of a slab in our DFT code, 3 runs (208 atoms): 233 to 317 s each on 60 vCPUs (Intel Xeon).", "r²SCAN+rVV10 single point of a slab in our DFT code, 4 runs (96 to 112 atoms): 70 to 173 s each on 16 vCPUs (Intel Xeon)."]}